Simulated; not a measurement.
{"material": "amorphous SiO₂/largely crystalline HfO₂ with an oxide layer of 50% Ge and 50% Sr", "family": "dipole layers between amorphous silica and largely crystalline hafnia", "design": {"dopant": "Ge", "codopant": "Sr", "share": 50}, "added_cations_1e14_per_cm2": {"Ge": 3.63, "Sr": 3.63}, "method": "Learned potentials made this structure. NEP89 quenched the two films, and PET-MAD relaxed them, and then, with every mass set to 25 u, melted the middle of the stack at 5000 K, held it at 3200 K for 4.5 ps, cooled it to 1400 K in 9 ps and then to 100 K, and relaxed it. r²SCAN at 500 eV (PAW, Γ point, dipole correction) then relaxed it for up to 12 steps, towards 0.12 eV/Å. Atoms tagged 0 stayed where the potentials put them, and those tagged 2 moved as one body. The undoped stacks' and crystalline oxides' values were calculated beforehand in the DFT code, with the same PAW files. A threshold shift is the vacuum step of a blank, which is the same stack with a layer of HfO₂, less this stack's.", "check_against_measurements": "This method missed its check: for six elements, differences between mean shifts were 0.32 V off, where 0.25 was allowed and predicting no change gives 0.44. That supports a large change's direction, and not its size. The other quantities are unchecked. No measured shift was compared for Ge. Measured with Sr alone, in other stacks: the most negative of five caps of unknown dose (Kirsch et al., Applied Physics Letters, 2008), whose shifts were 0.25 to 0.6 V in size (Sivasubramani et al., VLSI Symposium 2007).", "limits": "There is no silicon channel, gate metal or fixed charge, and the layer was put at the interface by hand. The potentials have no explicit long-range electrostatics. PET-MAD's energies favour large dipoles more than r²SCAN's do, so it probably exaggerates differences between layers. The slab's free faces can set its gap. The melt's height is fixed by an assumed volume for each oxide, which the added thickness mostly repeats.", "note": "This is one small glass. Its step scatters from glass to glass by 0.6 to 1.2 V, depending on the layer, so only the mean of many is a prediction. A state's shares are as the DFT code divides it among the atoms, and another division would give other shares.", "zero_of_the_shifts": "The blank only adds HfO₂ to HfO₂, which should shift nothing, yet its vacuum step lies 0.26 ± 0.05 V from that of the stack with no layer, for an unknown cause. So the zero of these shifts is unsure by about that much, and those from the blank were mostly more negative than the measured ones.", "threshold_shift_of_all_cells_V": {"mean": -0.64, "standard_error": 0.074, "cells": 128, "mean_from_the_stack_with_no_layer": -0.375}, "r2SCAN": {"vacuum_step_hafnia_less_silica_eV": -0.784, "slab_gap_eV": 3.683, "highest_filled_state_shares": {"O": 0.95, "Si": 0.0, "Hf": 0.05, "Sr": 0.0, "Ge": 0.0}, "lowest_empty_state_shares": {"O": 0.61, "Si": 0.05, "Hf": 0.14, "Sr": 0.05, "Ge": 0.15}, "threshold_shift_V": 0.036, "largest_force_left_eV_per_angstrom": 0.281, "dopants": {"Ge": {"effective_coordination_number": 3.97, "oxygen_bond_angstrom": 1.753, "share_of_its_oxygens_on_Si": 0.4, "share_of_its_oxygens_on_Hf": 0.6}, "Sr": {"effective_coordination_number": 5.34, "oxygen_bond_angstrom": 2.587, "share_of_its_oxygens_on_Si": 0.33, "share_of_its_oxygens_on_Hf": 0.79}}, "Si_O_Si_bridges": 42, "oxygens_on_one_Si": 13, "O_O_bonds": 0}, "structure_from_the_learned_potentials": {"cell_angstrom": [10.5, 10.5, 29.0], "elements": "O Si Si O Si Si O O O O O O O O Si Si O Si O O Si O Si O O O O O O O O O Si Si Si Si O Si O O O O O O O O O Si Si Si O O Si O Si Si Si O O Si O Si O O O O O O O O Si O O O O Hf O Hf Hf O O Hf O O Hf O O O O O O O O O Hf O O O O Hf Hf O Hf Hf Hf O O Hf O Hf O O Hf Hf Hf O Hf O Hf Hf O Hf O O O O O O O O O O O O Hf O O Hf O O Hf Hf O O Sr Sr O Ge Ge O Ge O O O O Sr Sr O O O Ge O O O", "tags": "00111101010010011110101010000111100000111001111110000100010111100000100121211221211121122222111212121221122221222221121211111112212111122221121211111111111111111111", "positions_angstrom": [[3.792, 8.636, 7.63], [7.759, 6.128, 5.898], [9.779, 1.128, 9.399], [6.286, 9.119, 12.1], [10.419, 8.784, 8.842], [1.542, 10.159, 10.784], [2.529, 9.743, 5.701], [1.535, 4.485, 11.083], [0.84, 8.974, 7.505], [9.65, 7.388, 8.885], [9.82, 1.981, 8.033], [0.315, 0.647, 6.013], [0.945, 8.815, 10.105], [5.934, 2.507, 5.607], [5.158, 8.145, 8.372], [5.95, 0.212, 11.779], [7.554, 4.008, 11.801], [3.158, 1.26, 9.046], [3.938, 3.92, 12.07], [5.305, 6.587, 7.989], [9.992, 2.908, 14.212], [7.894, 6.068, 7.508], [3.0, 7.034, 13.49], [7.062, 10.428, 5.561], [6.36, 2.691, 9.966], [6.581, 5.103, 5.449], [7.075, 1.338, 7.759], [5.059, 8.904, 5.324], [7.426, 7.683, 5.488], [5.028, 8.184, 9.989], [4.389, 7.227, 12.457], [6.024, 0.208, 10.136], [8.055, 5.52, 11.33], [0.003, 4.905, 6.036], [1.467, 10.311, 6.786], [2.9, 5.617, 5.83], [6.392, 8.9, 7.629], [5.436, 4.038, 5.915], [9.468, 5.986, 12.081], [6.816, 6.627, 11.092], [8.816, 1.974, 10.368], [0.161, 3.307, 5.883], [8.515, 2.015, 5.71], [3.946, 5.129, 9.799], [0.46, 4.17, 13.639], [0.652, 0.97, 10.26], [2.935, 2.679, 9.858], [7.51, 2.524, 11.123], [6.068, 1.398, 9.02], [7.073, 1.446, 6.141], [10.377, 5.223, 7.635], [4.625, 1.343, 8.339], [3.629, 8.592, 5.995], [8.64, 5.163, 9.827], [6.535, 8.962, 5.99], [9.963, 1.967, 6.413], [4.356, 5.309, 8.254], [8.481, 3.248, 14.6], [9.2, 5.596, 5.315], [3.096, 4.081, 10.691], [3.018, 0.1, 10.195], [5.645, 7.761, 11.432], [9.399, 10.068, 9.024], [1.372, 5.433, 5.362], [4.016, 4.548, 5.243], [2.956, 5.472, 7.456], [5.168, 4.098, 7.53], [2.117, 0.875, 7.86], [10.159, 1.726, 13.143], [3.246, 7.139, 5.423], [9.157, 5.873, 8.488], [7.139, 1.306, 12.176], [4.373, 7.434, 23.757], [3.452, 1.19, 17.884], [0.876, 10.248, 23.712], [4.98, 1.275, 14.697], [4.453, 8.861, 19.996], [0.875, 3.628, 22.222], [4.376, 8.88, 22.235], [8.343, 5.534, 16.081], [6.127, 5.043, 21.74], [2.269, 2.245, 16.899], [2.258, 6.43, 19.19], [5.551, 9.864, 14.97], [4.374, 3.628, 22.224], [0.309, 2.359, 15.55], [8.338, 0.028, 15.727], [6.127, 10.293, 21.75], [0.874, 4.994, 23.697], [7.872, 10.248, 23.711], [7.877, 4.995, 23.697], [2.625, 5.042, 21.741], [7.756, 8.944, 20.164], [9.017, 0.824, 18.783], [2.625, 8.321, 19.357], [7.872, 2.19, 23.753], [6.125, 3.893, 17.838], [7.872, 7.435, 23.755], [3.138, 1.822, 15.041], [6.124, 6.29, 23.327], [7.072, 3.453, 16.09], [4.373, 2.188, 23.755], [0.875, 8.882, 22.237], [9.703, 1.1, 16.812], [6.281, 4.922, 19.467], [2.625, 2.514, 21.94], [9.625, 7.767, 21.945], [7.875, 8.881, 22.236], [9.623, 10.294, 21.755], [6.223, 8.056, 19.186], [6.124, 7.767, 21.944], [2.624, 10.294, 21.752], [9.624, 6.289, 23.327], [9.623, 1.047, 23.336], [2.624, 6.29, 23.327], [10.043, 4.991, 18.397], [9.653, 3.212, 19.088], [0.875, 2.19, 23.751], [9.52, 9.651, 19.619], [6.124, 1.043, 23.334], [0.928, 9.05, 20.071], [2.584, 4.541, 19.583], [5.778, 5.48, 15.55], [2.63, 8.527, 17.381], [0.939, 3.563, 20.111], [7.56, 6.479, 18.812], [6.356, 9.174, 17.576], [9.624, 2.515, 21.941], [4.379, 10.246, 23.709], [6.965, 5.905, 13.383], [4.376, 4.994, 23.697], [5.006, 6.449, 18.911], [2.715, 4.058, 17.611], [0.622, 1.912, 18.04], [9.382, 6.562, 17.506], [9.625, 5.042, 21.739], [6.123, 2.515, 21.94], [7.873, 3.629, 22.222], [2.625, 7.768, 21.945], [4.442, 3.825, 20.05], [5.175, 4.838, 13.467], [2.624, 1.045, 23.334], [0.479, 7.083, 16.249], [0.875, 7.434, 23.756], [2.111, 1.901, 12.798], [9.849, 9.954, 13.602], [8.642, 2.79, 17.256], [6.92, 9.525, 15.949], [1.465, 8.51, 16.045], [1.614, 6.741, 12.673], [0.6, 5.339, 12.345], [9.508, 8.477, 18.077], [7.675, 8.036, 15.27], [6.143, 1.689, 16.308], [5.691, 3.177, 14.291], [5.517, 1.546, 18.814], [3.702, 6.13, 16.758], [3.504, 5.677, 14.242], [4.707, 0.756, 12.661], [2.652, 8.114, 14.665], [7.228, 6.372, 15.043], [1.475, 10.087, 12.36], [7.877, 3.635, 20.027], [0.632, 10.028, 15.822]]}, "structure_after_r2SCAN": {"cell_angstrom": [10.5, 10.5, 29.0], "elements": "O Si Si O Si Si O O O O O O O O Si Si O Si O O Si O Si O O O O O O O O O Si Si Si Si O Si O O O O O O O O O Si Si Si O O Si O Si Si Si O O Si O Si O O O O O O O O Si O O O O Hf O Hf Hf O O Hf O O Hf O O O O O O O O O Hf O O O O Hf Hf O Hf Hf Hf O O Hf O Hf O O Hf Hf Hf O Hf O Hf Hf O Hf O O O O O O O O O O O O Hf O O Hf O O Hf Hf O O Sr Sr O Ge Ge O Ge O O O O Sr Sr O O O Ge O O O", "tags": "00111101010010011110101010000111100000111001111110000100010111100000100121211221211121122222111212121221122221222221121211111112212111122221121211111111111111111111", "positions_angstrom": [[3.792, 8.636, 7.63], [7.759, 6.128, 5.898], [9.841, 1.112, 9.396], [6.507, 9.044, 11.986], [10.422, 8.776, 8.843], [1.644, 10.106, 10.737], [2.529, 9.743, 5.701], [1.799, 4.57, 10.935], [0.84, 8.974, 7.505], [9.623, 7.404, 8.857], [9.82, 1.981, 8.033], [0.315, 0.647, 6.013], [0.943, 8.778, 10.113], [5.934, 2.507, 5.607], [5.158, 8.145, 8.372], [6.097, 0.11, 11.712], [7.572, 3.979, 11.763], [3.174, 1.224, 9.038], [4.205, 3.808, 12.052], [5.305, 6.587, 7.989], [10.375, 2.745, 13.911], [7.894, 6.068, 7.508], [3.413, 6.846, 13.434], [7.062, 10.428, 5.561], [6.395, 2.654, 9.964], [6.581, 5.103, 5.449], [7.075, 1.338, 7.759], [5.059, 8.904, 5.324], [7.426, 7.683, 5.488], [5.077, 8.177, 9.981], [4.732, 7.043, 12.376], [6.109, 0.168, 10.082], [8.236, 5.53, 11.429], [0.003, 4.905, 6.036], [1.467, 10.311, 6.786], [2.9, 5.617, 5.83], [6.392, 8.9, 7.629], [5.436, 4.038, 5.915], [9.785, 5.928, 12.011], [7.001, 6.61, 10.941], [8.898, 1.976, 10.37], [0.161, 3.307, 5.883], [8.515, 2.015, 5.71], [4.12, 5.06, 9.806], [0.848, 4.003, 13.407], [0.732, 0.895, 10.209], [3.026, 2.599, 9.908], [7.571, 2.496, 11.087], [6.071, 1.387, 9.004], [7.073, 1.446, 6.141], [10.377, 5.223, 7.635], [4.625, 1.343, 8.339], [3.629, 8.592, 5.995], [8.76, 5.147, 9.865], [6.535, 8.962, 5.99], [9.963, 1.967, 6.413], [4.356, 5.309, 8.254], [8.914, 3.225, 14.323], [9.2, 5.596, 5.315], [3.305, 3.994, 10.709], [3.101, -0.005, 10.1], [5.855, 7.702, 11.321], [9.41, 10.065, 9.028], [1.372, 5.433, 5.362], [4.016, 4.548, 5.243], [2.956, 5.472, 7.456], [5.168, 4.098, 7.53], [2.117, 0.875, 7.86], [10.434, 1.536, 12.884], [3.246, 7.139, 5.423], [9.157, 5.873, 8.488], [7.217, 1.271, 12.156], [5.264, 7.342, 23.55], [4.399, 1.085, 18.303], [1.766, 10.156, 23.505], [5.658, 1.186, 14.558], [5.338, 8.766, 19.811], [1.766, 3.536, 22.015], [5.266, 8.788, 22.028], [8.988, 5.515, 15.874], [7.018, 4.951, 21.534], [3.336, 2.023, 17.108], [3.127, 6.384, 18.973], [6.32, 9.806, 14.733], [5.265, 3.536, 22.018], [0.798, 2.169, 15.158], [9.035, -0.054, 15.607], [7.018, 10.201, 21.544], [1.765, 4.902, 23.49], [8.763, 10.156, 23.505], [8.768, 4.903, 23.49], [3.516, 4.95, 21.534], [8.612, 8.88, 19.951], [9.92, 0.754, 18.617], [3.487, 8.282, 19.187], [8.763, 2.098, 23.546], [6.902, 3.849, 17.677], [8.763, 7.343, 23.549], [3.865, 1.467, 15.24], [7.015, 6.198, 23.12], [7.785, 3.28, 15.998], [5.264, 2.096, 23.548], [1.766, 8.79, 22.031], [10.534, 0.958, 16.564], [7.133, 4.843, 19.312], [3.516, 2.422, 21.733], [10.516, 7.675, 21.739], [8.765, 8.789, 22.029], [10.514, 10.202, 21.549], [7.074, 7.943, 19.02], [7.015, 7.675, 21.738], [3.515, 10.202, 21.546], [10.515, 6.197, 23.12], [10.514, 0.955, 23.13], [3.515, 6.198, 23.12], [10.834, 4.845, 18.118], [10.519, 3.084, 18.873], [1.765, 2.098, 23.545], [10.39, 9.549, 19.415], [7.015, 0.951, 23.127], [1.784, 8.956, 19.885], [3.483, 4.509, 19.437], [6.37, 5.615, 15.237], [3.323, 8.528, 17.221], [1.824, 3.489, 19.878], [8.421, 6.376, 18.678], [7.137, 8.937, 17.334], [10.514, 2.423, 21.735], [5.269, 10.154, 23.502], [7.565, 5.88, 13.103], [5.266, 4.902, 23.491], [5.852, 6.342, 18.766], [3.673, 3.933, 17.51], [1.468, 1.832, 17.755], [10.128, 6.436, 17.308], [10.516, 4.95, 21.533], [7.014, 2.423, 21.734], [8.764, 3.537, 22.016], [3.516, 7.676, 21.738], [5.334, 3.746, 19.898], [5.652, 4.756, 13.291], [3.515, 0.953, 23.128], [1.219, 6.945, 16.067], [1.765, 7.342, 23.549], [2.538, 1.611, 13.119], [10.172, 9.725, 13.437], [9.389, 2.652, 17.049], [7.648, 9.408, 15.74], [2.136, 8.418, 15.903], [1.953, 6.626, 12.745], [0.906, 5.292, 12.247], [10.34, 8.358, 17.885], [8.401, 7.995, 14.892], [6.823, 1.556, 16.182], [6.109, 3.166, 14.242], [6.606, 1.428, 18.967], [4.392, 6.079, 16.592], [3.965, 5.498, 14.167], [4.876, 0.588, 12.651], [3.286, 8.021, 14.548], [7.903, 6.32, 14.778], [1.742, 9.975, 12.304], [8.726, 3.49, 19.811], [1.279, 9.909, 15.632]]}, "run_times": ["melt and quench of 2 cells with the learned potential PET-MAD, 64 runs (164 atoms): 3,518 to 6,139 s each on 4 vCPUs (AMD EPYC).", "r²SCAN relaxation, 128 runs (164 atoms): 112 to 991 s each on 16 vCPUs (AMD EPYC, Intel Xeon).", "HSE06 single point, 4 runs (164 atoms): 433 to 729 s each on 16 vCPUs (AMD EPYC, Intel Xeon)."]}